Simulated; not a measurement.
{"material": "amorphous Al₅₅B₄₅ oxynitride with 21% N", "family": "silicate glasses and oxynitrides", "design": {"base": "B", "second": "Al", "second_percent": 55, "third": null, "third_percent": 0, "fourth": null, "fourth_percent": 0, "nitrogen": 21}, "nominal_atomic_percent": {"Al": 23.33, "B": 19.09, "N": 12.09, "O": 45.49}, "method": "One cell of this glass, which learned potentials quenched from the melt and DFT then relaxed. One cell's values scatter about the glass's. Springs kept the hot anions from pairing. So fast a quench leaves more disorder than a real glass has, and the composition may really crystallise or unmix. VASP then calculated the cells in r²SCAN+rVV10 at one k-point, without spin. A cell counts as relaxed if no force is over 0.15 eV/Å. A learned potential proposes how the ions follow a strain or a field, and directions in which it slides are pinned. That can leave one cell's modulus a fifth too high. The moduli are Voigt's averages, an upper bound. Neighbours are counted within 1.32 times the cation's usual distance to its three nearest anions, and their means are over the cations. The mean bond length averages each kind of bond's median. The formation energy is from the elements' crystals and molecules, whose runs had their own cutoff and k-meshes, with no correction. The electrons' responses are plain r²SCAN's. The spectrum is of independent electrons on a finer mesh, with the empty bands raised by HSE06's shift. Tauc's line is fitted where α is 30,000 to 200,000 per cm, and no gap is given where it ends well below the cells' lowest transitions. The index is at 633 nm, from ε∞ in a finite field, with that spectrum's dispersion.", "check_against_measurements": {"summary": "Against measurements on dense films and bulk glasses of oxides and oxynitrides, this method's mean error, and its root-mean-square error in a change, were: density 1% low and 5% (45 cases); Young's modulus 18% low and 21% (29 cases); index 1% high and 3% (34 cases); dielectric constant κ 3% low and 37% (76 cases); Tauc gap 13% low and 23% (31 cases, and 1 with no value). Over amorphous materials of all sorts, they were 1% high and 2% for 50 bond lengths, and 1% high and 13% for 53 coordination numbers. No formation energy or thermal conductivity was compared.", "properties": {"density": {"bar": "met", "least_change_taken_as_resolved": "12%"}, "Young's modulus": {"bar": "missed, with an error in a change of 21% (23% among films), against a bar of 11% and 64% for predicting no change", "least_change_taken_as_resolved": "26%"}, "refractive index": {"bar": "missed, with an error in a change of 4.1% among films, against a bar of 3.5% and 19% for predicting no change", "least_change_taken_as_resolved": "7%"}, "dielectric constant κ": {"bar": "missed, with an error in a change of 37% (45% among films), against a bar of 15% and 90% for predicting no change", "least_change_taken_as_resolved": "57%"}, "Tauc gap": {"bar": "missed, with an error in a change of 23%, against a bar of 9% and 39% for predicting no change", "least_change_taken_as_resolved": "26%"}, "mean bond length": {"bar": "missed, with an error in a change of 2.7% among films, against a bar of 2% and 22% for predicting no change", "least_change_taken_as_resolved": "4%"}, "mean coordination number": {"bar": "missed, with an error in a change of 13% (15% among films), against a bar of 10% and 69% for predicting no change", "least_change_taken_as_resolved": "17%"}}}, "atoms_in_the_cell": {"Al": 23, "B": 19, "N": 12, "O": 45}, "density_g_per_cm3": 2.784, "mean_coordination": 3.881, "mean_bond_length_angstrom": 1.683, "formation_energy_ev_per_atom": -2.452, "static_dielectric_constant": 7.495, "refractive_index": 1.722, "tauc_gap_ev": 5.212, "electronic_dielectric_constant": 2.911, "hse06_gap_between_levels_at_gamma_ev": 4.337, "failures": ["It gave no elastic constants. They came out unstable, which this method's noise can cause."], "structure_from_the_learned_potential": {"cubic_cell_side_angstrom": 10.099, "positions_angstrom": {"Al": [[6.325, 7.164, 4.932], [1.325, 4.198, 9.641], [7.834, 6.012, 2.037], [3.219, 2.593, 5.407], [9.494, 0.934, 9.75], [2.31, 9.84, 6.23], [4.56, 9.92, 9.865], [0.206, 4.314, 5.247], [7.818, 2.116, 5.912], [2.62, 4.509, 7.322], [5.089, 0.865, 6.987], [0.704, 6.659, 0.781], [9.645, 5.871, 7.705], [3.199, 7.152, 6.489], [2.38, 5.023, 4.082], [4.185, 2.563, 9.72], [6.348, 3.656, 1.338], [6.993, 2.338, 8.819], [9.212, 7.482, 5.472], [3.628, 5.786, 1.406], [8.95, 0.211, 3.703], [2.035, 7.805, 3.554], [0.616, 2.04, 1.9]], "B": [[9.34, 7.566, 3.057], [7.138, 9.549, 9.332], [6.934, 2.121, 3.606], [2.306, 8.459, 9.021], [0.277, 9.27, 1.752], [7.363, 4.842, 8.008], [4.904, 5.975, 7.314], [2.667, 8.748, 1.332], [5.494, 3.566, 6.949], [7.017, 8.771, 7.064], [4.815, 8.89, 2.997], [6.662, 4.575, 4.027], [5.961, 7.559, 0.497], [9.252, 4.083, 0.443], [0.171, 8.465, 8.368], [3.263, 3.244, 2.466], [9.585, 0.234, 6.218], [0.664, 2.225, 6.146], [5.419, 1.06, 2.006]], "N": [[3.678, 5.944, 7.927], [0.818, 0.816, 6.304], [10.088, 2.874, 0.28], [5.806, 3.301, 9.777], [1.376, 8.265, 1.748], [3.029, 8.985, 10.091], [6.011, 8.91, 10.016], [7.679, 0.8, 9.565], [1.673, 3.234, 6.055], [6.234, 2.336, 6.93], [9.242, 8.982, 2.511], [6.208, 2.163, 2.424]], "O": [[9.844, 5.25, 10.032], [6.462, 4.924, 2.705], [5.545, 9.991, 2.708], [4.499, 1.168, 0.971], [7.122, 6.956, 0.82], [6.49, 5.417, 4.995], [9.453, 5.68, 5.928], [1.085, 7.708, 9.256], [9.529, 6.576, 1.997], [5.259, 7.933, 3.789], [3.649, 0.933, 5.873], [4.769, 6.918, 0.836], [0.03, 9.737, 8.665], [2.07, 5.529, 0.61], [2.621, 8.678, 7.655], [2.77, 3.36, 8.997], [0.338, 7.412, 4.084], [5.887, 9.48, 6.771], [0.444, 0.397, 1.056], [7.459, 1.078, 4.348], [2.323, 2.415, 2.032], [3.447, 8.865, 2.522], [4.374, 1.048, 8.595], [5.97, 4.823, 7.442], [1.004, 4.944, 8.013], [2.443, 5.717, 5.684], [4.21, 3.598, 6.501], [5.053, 6.943, 6.315], [2.947, 6.294, 3.031], [9.941, 7.675, 7.299], [9.844, 1.632, 3.308], [8.079, 7.062, 3.717], [4.041, 4.028, 1.635], [9.48, 2.842, 5.847], [7.632, 8.784, 8.265], [7.169, 3.294, 4.366], [0.809, 4.474, 3.652], [7.497, 7.912, 6.057], [8.031, 3.673, 8.198], [7.94, 6.012, 8.139], [3.457, 3.488, 3.863], [2.597, 8.414, 5.197], [9.415, 9.382, 5.211], [8.498, 0.767, 6.792], [8.121, 4.255, 1.189]]}}, "structure_relaxed_by_dft": {"cubic_cell_side_angstrom": 10.073, "positions_angstrom": {"Al": [[6.294, 7.149, 4.95], [1.326, 4.199, 9.591], [7.806, 5.998, 2.036], [3.228, 2.581, 5.393], [9.485, 0.951, 9.693], [2.326, 9.806, 6.204], [4.548, 9.913, 9.836], [0.201, 4.289, 5.235], [7.798, 2.102, 5.9], [2.631, 4.502, 7.289], [5.085, 0.872, 6.977], [0.698, 6.651, 0.755], [9.618, 5.85, 7.694], [3.2, 7.137, 6.485], [2.39, 5.005, 4.073], [4.174, 2.59, 9.74], [6.385, 3.648, 1.321], [6.98, 2.349, 8.807], [9.198, 7.452, 5.451], [3.619, 5.746, 1.385], [8.882, 0.196, 3.677], [2.038, 7.771, 3.538], [0.585, 2.038, 1.888]], "B": [[9.318, 7.531, 3.042], [7.134, 9.53, 9.347], [6.929, 2.112, 3.594], [2.303, 8.443, 8.999], [0.252, 9.243, 1.737], [7.345, 4.857, 8.027], [4.906, 5.98, 7.337], [2.654, 8.749, 1.331], [5.489, 3.573, 6.941], [7.025, 8.746, 7.072], [4.796, 8.874, 3.012], [6.613, 4.561, 4.018], [5.94, 7.54, 0.493], [9.23, 4.086, 0.408], [0.164, 8.455, 8.33], [3.228, 3.185, 2.459], [9.572, 0.22, 6.188], [0.675, 2.206, 6.138], [5.422, 1.062, 2.003]], "N": [[3.67, 5.929, 7.916], [0.832, 0.796, 6.28], [10.07, 2.877, 0.251], [5.797, 3.328, 9.75], [1.367, 8.259, 1.745], [3.019, 8.981, 10.064], [6.004, 8.907, 10.03], [7.664, 0.815, 9.558], [1.676, 3.215, 6.033], [6.237, 2.347, 6.922], [9.191, 8.939, 2.489], [6.232, 2.155, 2.395]], "O": [[9.811, 5.257, 9.955], [6.424, 4.904, 2.689], [5.521, 9.984, 2.737], [4.485, 1.178, 0.976], [7.095, 6.909, 0.79], [6.404, 5.4, 4.985], [9.422, 5.657, 5.914], [1.066, 7.702, 9.239], [9.506, 6.548, 1.971], [5.244, 7.911, 3.796], [3.663, 0.924, 5.847], [4.743, 6.899, 0.83], [0.038, 9.733, 8.617], [2.058, 5.523, 0.587], [2.619, 8.655, 7.631], [2.761, 3.341, 8.975], [0.345, 7.375, 4.066], [5.906, 9.477, 6.791], [0.412, 0.399, 1.041], [7.416, 1.063, 4.354], [2.296, 2.315, 2.088], [3.433, 8.848, 2.53], [4.376, 1.074, 8.578], [5.959, 4.829, 7.448], [1.011, 4.921, 7.96], [2.474, 5.695, 5.669], [4.204, 3.592, 6.486], [5.058, 6.966, 6.341], [2.949, 6.261, 3.006], [9.933, 7.655, 7.26], [9.739, 1.636, 3.267], [8.053, 7.008, 3.706], [3.954, 3.962, 1.58], [9.45, 2.828, 5.842], [7.629, 8.75, 8.282], [7.141, 3.287, 4.359], [0.818, 4.448, 3.639], [7.492, 7.892, 6.049], [8.033, 3.694, 8.225], [7.916, 6.033, 8.128], [3.464, 3.468, 3.847], [2.596, 8.378, 5.175], [9.389, 9.352, 5.166], [8.484, 0.746, 6.765], [8.123, 4.254, 1.193]]}}, "run_times": ["melt and quench on the learned potential PET-MAD-S 1.6 (with VASP's single points, to correct its pressure), 6 runs (99 atoms): 3,147 to 8,030 s each on 4 vCPUs (AMD EPYC, Intel Xeon).", "r²SCAN+rVV10 relaxation in VASP, 6 runs (99 atoms): 246 to 1,163 s each on 16 vCPUs (AMD EPYC).", "r²SCAN response to a field in VASP, 4 runs (99 atoms): 696 to 926 s each on 16 vCPUs (AMD EPYC).", "r²SCAN+rVV10 force constants in VASP, 4 runs (99 atoms): 444 to 680 s each on 16 vCPUs (AMD EPYC).", "r²SCAN+rVV10 elastic constants in VASP, 5 runs (99 atoms): 551 to 882 s each on 16 vCPUs (AMD EPYC, Intel Xeon).", "HSE06 levels in VASP, 4 runs (99 atoms): 90 to 156 s each on 16 vCPUs (AMD EPYC).", "r²SCAN optical spectrum in VASP, 4 runs (99 atoms): 319 to 398 s each on 16 vCPUs (AMD EPYC).", "r²SCAN+rVV10 elastic constants in VASP, with no result: 574 s on 16 vCPUs (AMD EPYC).", "r²SCAN response to a field in VASP (again, by damped steps, as the Born charges had missed their sum rule) (99 atoms): 897 s on 16 vCPUs (AMD EPYC)."]}